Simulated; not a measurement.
{"formula": "Sr2RhO3", "space_group": "Immm", "property": "magnetic ground state among collinear orders", "method": {"name": "r²SCAN", "program": "dft", "known_error": "On insulators without a U in our tests, it told rightly whether a magnet has a net moment or is an antiferromagnet in 124 of 135, missed measured ordered moments by 0.4 μB on average, and gave an order to 9 of 22 that really have none. Its competing phases and elements may have used one too. Put on one zero, their energies agreed within 0.13 meV per atom in nine of ten, but about one magnetic run in fifty ended in another state."}, "notes": ["The moments are spins alone, and a site's is that within a sphere whose radius is about 0.4 of its atom's shortest bond. That holds only a third to three quarters of a 4d or 5d ion's spin.", "A label such as O1 counts that element's sites, in the structure's order."], "caution": "Some of these results are doubtful; see the notes after them.", "structure": {"cell": {"a": 3.61, "b": 3.837, "c": 12.987}, "sites": [["Sr", "4i", 0, 0, 0.3511], ["Rh", "2a", 0, 0, 0], ["O", "2d", 0.5, 0, 0.5], ["O", "4i", 0, 0, 0.1609]], "relaxed_in": "r²SCAN", "starting_structure": "a calculated one from the Alexandria database"}, "values": {"magnetic_order": "antiferromagnetic", "kind_of_order_is_decided_in_this_method": true, "net_moment_μB_per_formula_unit": 0.0, "site_moments_μB": {"Rh": [0.44, -0.44], "O1": [0.26, -0.26, 0.0]}, "list_of_orders": [{"order": "parallel spins (0.6 μB on Rh)", "energy_meV_per_magnetic_atom": 0}, {"order": "spins opposed in none of the Rh–Rh pairs at 3.57 Å, none at 3.87 Å and all at 7.01 Å (0.6 μB on Rh)", "energy_meV_per_magnetic_atom": 0.3}, {"order": "the ground state's order (spins opposed in none of the Rh–Rh pairs at 3.57 Å, half at 3.87 Å and 1/4 at 7.01 Å)", "energy_meV_per_magnetic_atom": 3.9}, {"order": "spins opposed in all of the Rh–Rh pairs at 3.57 Å, none at 3.87 Å and half at 7.01 Å (0.6 μB on Rh)", "energy_meV_per_magnetic_atom": 7.7}]}, "ground_state": {"method": "r²SCAN", "program": "dft", "energy_above_hull_meV_per_atom": 14}, "notes_on_the_results": {"notes": ["By their coarse meshes of k-points, the list's energies can be several meV off.", "Spins are parallel out to 3.61 Å, and opposed in half of the Rh–Rh pairs at 3.84 Å and in half at 5.27 Å. The spins form (011) layers 3.7 Å apart, two up and two down. The pairs that O bridges at over 140° are Rh–O–Rh at 3.84 Å (180°), half opposed.", "This is the lowest state found from seven collinear starts. The list's distances and energies, per Rh, are from rougher runs with fewer k-points, on the structure relaxed from parallel spins. With the two compared states relaxed and with the full k-points, this state lies 9.8 meV per Rh below parallel spins. The list leaves out the state without moments, which lies at +47.", "In its magnetic order, a distortion shifts atoms by up to 0.02 Å, which is averaged out in the structure that is given. Before that averaging, Rh has 4 O (1 at 1.90, 1 at 1.94 and 2 at 2.09 Å).", "Without a U, the gap in r²SCAN of a compound with moments on an open d shell can be several times too narrow.", "The ground state leaves out spin–orbit coupling, which is strong on Rh, and can change or remove the moments, and with them the order and any gap."]}}